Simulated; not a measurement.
{"formula": "RbEu(SO4)2", "space_group": "C2/c", "property": "orbital make-up of the electronic states", "method": {"name": "r²SCAN, with Löwdin's projections of the states", "program": "our DFT code", "known_error": "In our tests on 61 crystals, our DFT code and VASP agreed within 0.05 eV on a centre and 1 point on a share nine times in ten, but another choice of orbitals often changes a share by 10 to 60% of itself, and typically moves a centre by 0.1 eV, or by 0.3 for an early metal's d and 0.7 for a metal's p."}, "notes": ["Our DFT code projects the states on free atoms' orbitals, made orthogonal by Löwdin's method, and our own script averages over energy, so counts and shares are approximate.", "A shell's centre is the mean energy of the middle 80% of its filled states, over all its element's atoms, and its marks are the means around their 10% and 90% points. Its count includes its share of the bonds, so a formally empty shell has one too.", "What a shell has below the lowest energy that is counted, as in the 2s bands of N, O and F, is left out, so its count can be short.", "Energies are from the valence-band top, and states are counted down to −12 eV, or −17 for Rb 4p. A shell may have gaps between its marks, so its centre is a mean and needn't be a level. Weight in a distant band can pull a mark far out, and the centre too.", "The shares of the highest filled and the lowest empty state are means over any states that are degenerate with them. Those within 0.3 eV can differ, since a flatter band nearby can outweigh that state.", "The rest of the states lies in shells that aren't named, such as most elements' outer s, or in no orbital, as between the atoms. Most metals' empty p shells aren't projected on, so their neighbours' counts and shares take in part of that weight.", "The d shell of Eu is wide enough to take in part of the neighbours' states, so its weight in the filled states can be too high.", "These states are calculated without spin–orbit coupling, which would split Eu 4f and Rb 4p.", "The remaining notes are on the crystal's structure and ground state.", "r²SCAN puts Eu's filled 4f levels too high, which narrows the gap of a compound of divalent Eu or closes it, and its volume can be 5% too small. It also binds trivalent Eu too weakly, by about 0.6 eV for each Eu atom beyond its usual error, in our test against measurement.", "Beside the open 4f shell of trivalent Ce, Eu or Yb, the gap in r²SCAN usually opens at the 4f levels, and was 4 to 8 times too narrow in our tests on five oxides.", "r²SCAN can choose the wrong magnetic order, or give one to a crystal that really has none."], "caution": "The crystal's structure or ground state is in some doubt; see the notes after the results.", "structure": {"cell": {"a": 13.48, "b": 5.395, "c": 9.569, "beta": 102.47}, "sites": [["Rb", "4c", 0.25, 0.25, 0], ["Eu", "4e", 0, 0.1733, 0.25], ["S", "8f", 0.0867, 0.2655, 0.612], ["O", "8f", 0.0221, 0.1959, 0.9092], ["O", "8f", 0.1061, 0.4928, 0.1848], ["O", "8f", 0.1169, 0.2792, 0.4724], ["O", "8f", 0.1443, 0.0654, 0.7017]], "relaxed_in": "r²SCAN", "starting_structure": "a calculated one from the Materials Project"}, "values": {"filled_shells": {"Rb 4p": {"electrons_per_atom": 6.0, "centre_eV": -7.74, "lower_mark_eV": -8.0, "upper_mark_eV": -7.3}, "Eu 5d": {"electrons_per_atom": 1.1, "centre_eV": -3.91, "lower_mark_eV": -7.5, "upper_mark_eV": -0.7}, "Eu 4f": {"electrons_per_atom": 6.2, "centre_eV": -0.89, "lower_mark_eV": -1.6, "upper_mark_eV": -0.2}, "S 3p": {"electrons_per_atom": 1.2, "centre_eV": -5.95, "lower_mark_eV": -6.3, "upper_mark_eV": -4.6}, "O 2p": {"electrons_per_atom": 4.8, "centre_eV": -2.66, "lower_mark_eV": -6.4, "upper_mark_eV": -0.3}}, "shares_within_0.3_eV_of_the_valence_band_top_percent": {"O 2p": 78, "Eu 4f": 20, "Eu 5d": 1, "the rest": 1}, "shares_within_0.3_eV_of_the_conduction_band_bottom_percent": {"Eu 4f": 83, "O 2p": 15, "Eu 5d": 1, "the rest": 1}, "shares_of_the_highest_filled_state_percent": {"O 2p": 72, "Eu 4f": 27, "the rest": 1}, "shares_of_the_lowest_empty_state_percent": {"Eu 4f": 91, "O 2p": 7, "the rest": 1}, "other_spins_edge_below_the_valence_band_top_eV": 0.05, "other_spins_edge_above_the_conduction_band_bottom_eV": 3.99, "top_and_bottom_have_opposite_spins": false}, "ground_state": {"method": "r²SCAN", "program": "our DFT code", "energy_above_hull_meV_per_atom": 0, "magnetic_order": "ferromagnetic", "kind_of_order_is_decided_in_this_method": false}, "notes_on_the_results": {"notes": ["The highest energy at which Rb 4p holds most of the states is −7.52 eV, and the next band begins 1.10 eV above that.", "The remaining notes are on the crystal's structure and ground state.", "Learned potentials relaxed some other structures of this formula and put them higher, and DFT didn't calculate them, so one may still be lower.", "Its Eu has a moment of about 6 μB, which marks it as trivalent, or nearly so. The real trivalent ion has no moment in its ground state, since its orbital moment, which is left out here, cancels its spin. r²SCAN also puts its one empty majority-spin 4f level at or just above the Fermi level, which closes any real gap or makes it far too narrow.", "The magnetic order is undecided, since the lowest states are too close to rank with confidence."]}, "run_times": {"this_property": ["Our DFT code, r²SCAN single point with density of states (24 atoms, 108 k-points, 726-point k-mesh for the density of states, spin-polarised): 2.4 min on 16 vCPUs (AMD EPYC)."]}}